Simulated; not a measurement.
{"formula": "CdZn2S3", "space_group": "Cc", "property": "point defect", "of": {"defect": "N on S's site", "site": ["S", "4a", 0.1053, 0.4185, 0.3696]}, "method": {"name": "HSE06 supercell at one k-point, with the atoms held where r²SCAN left them after a search in PBEsol, and corrected for its size", "program": "VASP 6.6.1, with our DFT code for the band gap and the permittivities, and pydefect 0.10.1 for the correction", "known_error": "Only two deep acceptors' levels were checked, which were 0.06 and 0.13 eV deeper than measured; it binds localised holes less deeply than our study in r²SCAN, by up to 2 eV in the widest gaps."}, "notes": ["Only the nearest neighbours are listed, so longer bonds may be left out.", "The remaining notes are on the crystal's structure and ground state.", "The gap in r²SCAN is typically 20 to 30% too narrow, by our tests."], "caution": "Some of these results are doubtful; see the notes after them.", "structure": {"cell": {"a": 6.787, "b": 11.804, "c": 6.76, "beta": 109.08}, "sites": [["Cd", "4a", 0, 0.0869, 0], ["Zn", "4a", 0.0004, 0.417, 0.0028], ["Zn", "4a", 0.0017, 0.2547, 0.5038], ["S", "4a", 0.1053, 0.4185, 0.3696], ["S", "4a", 0.1357, 0.2625, 0.8717], ["S", "4a", 0.1386, 0.0947, 0.3946]], "relaxed_in": "r²SCAN", "starting_structure": "a calculated one from the Alexandria database"}, "values": {"host_band_gap_eV": 2.82, "stable_charges": [2, 1, 0, -1], "transition_levels": [{"charges": "+2/+1", "above_valence_band_eV": 0.13, "below_conduction_band_eV": 2.69}, {"charges": "+1/0", "above_valence_band_eV": 0.33, "below_conduction_band_eV": 2.49}, {"charges": "0/-1", "above_valence_band_eV": 0.5, "below_conduction_band_eV": 2.32}]}, "ground_state": {"method": "r²SCAN", "program": "our DFT code", "energy_above_hull_meV_per_atom": 10, "magnetic_order": "none"}, "notes_on_the_results": {"notes": ["Charges from +3 to −1 were calculated, in a supercell of 48 atoms whose images lie 10.3 Å apart. There, at one mean-value k-point, away from Γ, VASP relaxed 17 defect structures with PBEsol, and then, with r²SCAN, the best at each charge that the defect held. A relaxation stops, often at its first step in the second functional, once it is predicted to gain under 4 meV more in the first or 8 meV in the second, and that gain is counted. One that runs out of steps may have up to 50 meV left. The size correction (after Kumagai and Oba) uses a static permittivity of 8.8 to 8.9 by axis. Of three sites it is on the one that is lowest at a charge of −1, by 0.01 and 0.02 eV in PBEsol. Its other charges were started only there, and on another site its levels may differ.", "VASP then ran HSE06 on five of the defect's structures and on the perfect cell, with the atoms held. Those are the states that were stable in r²SCAN or might become so, and the hybrid hasn't tested any other charge. The valence-band top is the perfect cell's highest level, moved by r²SCAN's step from its k-point to the true top, and the gap of 2.8 eV is HSE06's by our DFT code.", "As the Fermi level rises through the gap, the defect's charge goes from +2 to +1, then 0, then −1. (+2/+1) lies 0.13 eV above the valence-band top and 2.69 eV below the conduction-band bottom. (+1/0) lies 0.33 eV above the valence-band top and 2.49 eV below the conduction-band bottom. (0/−1) lies 0.50 eV above the valence-band top and 2.32 eV below the conduction-band bottom.", "Counting from the valence-band top, the study from r²SCAN's energies, in the same gap, has (+2/0) unsettled at 0.09 eV; (0/−1) at 0.56 eV. That study's energy at a charge of 0 isn't plain r²SCAN's, whose self-interaction tends to spread a carrier. The trapped hole's energy is taken from its orbital, as calculated in the same structure without that carrier.", "At a charge of −1, it has 3 Zn at 1.96 Å and 1 Cd at 2.20 Å, where S had 3 Zn at 2.34 Å and 1 Cd at 2.53 Å. At a charge of 0, with one unpaired electron and 62% of the atoms' spin on one N, it has 3 Zn at 1.99 Å and 1 Cd at 2.44 Å, where S had 3 Zn at 2.34 Å and 1 Cd at 2.53 Å. At a charge of +1, it has 1 S at 1.83 Å and 3 Zn at 2.02 to 2.05 Å, where S had 3 Zn at 2.34 Å and 1 Cd at 2.53 Å (of which 1 Cd is now 4.01 Å away), and lies 1.0 Å off the site, and one S atom has moved 1.0 Å towards the defect's site. At a charge of +2, with one unpaired electron and 82% of the atoms' spin on one N and one S, it has 1 S at 1.69 Å and 3 Zn at 2.10 to 2.20 Å, where S had 3 Zn at 2.34 Å and 1 Cd at 2.53 Å (of which 1 Cd is now 4.14 Å away), and lies 1.1 Å off the site, and one S atom has moved 1.2 Å towards the defect's site.", "At a charge of +2, HSE06 leaves a force of 0.8 eV/Å, net of any in the perfect cell, on an atom, so that state might gain up to some tenths of an eV by relaxing. With self-interaction taken out, the study in r²SCAN traps a hole 0.56 eV from the valence-band top, at a charge of 0. Methods can differ by half an eV or more on such a carrier, even on one structure.", "That near the valence-band top, and at so high a charge, (+2/+1) may not lie in the gap at all, given the error of the correction for the cell's size.", "The charges +1 and 0 are stable by 0.10 eV at most, which is within this method's error, so they may not all be stable. HSE06 often makes so wide a gap too narrow, by a few tenths of an eV or, in the widest, by over 2 eV, so levels may lie further from one edge or both than is given, and one just inside the true gap may be missed."]}, "run_times": {"this_property": ["Our DFT code, r²SCAN single point (12 atoms, 36 k-points): 7 s on 4 vCPUs (AMD EPYC 9R45).", "Our DFT code, HSE06 single point (12 atoms, 36 k-points): 59 s on 16 vCPUs (AMD EPYC).", "Our DFT code, r²SCAN single point with band energies (12 atoms, 80 k-points, bands at 4 k-points): 21 s on 4 vCPUs (AMD EPYC).", "Our DFT code, r²SCAN DFPT Γ-point phonons, permittivity and Born charges with their ground state (12 atoms, 4×4×4 k-mesh, further k-points of its own for the field's response): 87 s on 16 vCPUs (AMD EPYC).", "pydefect, finite-size charge corrections, 24 runs: 2 to 4 s each on 4 vCPUs, summing to 55 s.", "Its runs, timed or not, include those on the perfect crystal, and the semilocal search for the defect's structures."]}}